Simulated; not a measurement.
{"formula": "Ba3SrZn2W2O12", "space_group": "R3m", "property": "spin–orbit splittings at the band edges", "method": {"name": "r²SCAN with spin–orbit coupling", "program": "dft", "known_error": "In our tests on 11 semiconductors with no atom heavier than tellurium, r²SCAN's split-off energies were typically 5% under the measured ones (in Carrier and Wei, arXiv:cond-mat/0403409), while its gaps are usually too narrow, and its spin splittings have had only one test against measurement (Sakano et al., arXiv:1205.3005)."}, "notes": ["The bands, and so the gap, were made self-consistent with spin–orbit coupling, with no atom moved.", "Coordinates of k are in the reciprocal axes of the conventional cell.", "The remaining notes are on the crystal's structure and ground state.", "In a wide-gap oxide of Ti, V, Nb, Ta, Mo or W, the gap in r²SCAN is typically 0 to 15% below the measured edge of absorption, by our tests."], "values": {"r²SCAN_gap_without_the_coupling_eV": 3.4, "r²SCAN_gap_with_the_coupling_eV": 3.31, "valence_top_at": "Γ", "conduction_bottom_at": "zone-boundary point k = (0, 0.5, 1)", "valence_spin_splitting_meV": 0, "valence_spin_splitting_coefficient_α_eV_Å": "under 0.05", "conduction_spin_splitting_meV": 0, "conduction_spin_splitting_coefficient_α_eV_Å": "under 0.05"}, "structure": {"cell": {"a": 5.716, "c": 27.984}, "sites": [["Ba", "3a", 0, 0, 0], ["Ba", "3a", 0, 0, 0.2499], ["Ba", "3a", 0, 0, 0.4997], ["Sr", "3a", 0, 0, 0.7498], ["Zn", "3a", 0, 0, 0.1246], ["Zn", "3a", 0, 0, 0.6251], ["W", "3a", 0, 0, 0.3756], ["W", "3a", 0, 0, 0.8739], ["O", "9b", 0.1576, 0.8424, 0.8339], ["O", "9b", 0.1599, 0.8401, 0.3362], ["O", "9b", 0.1745, 0.8255, 0.0816], ["O", "9b", 0.1748, 0.8252, 0.5806]], "relaxed_in": "r²SCAN", "starting_structure": "a calculated one from the Materials Project"}, "ground_state": {"method": "r²SCAN", "program": "dft", "energy_above_hull_meV_per_atom": 6, "magnetic_order": "none"}, "notes_on_the_results": {"notes": ["Without the coupling, neither edge is a threefold level that lies clear of the other bands, so no split-off energy is given.", "Spins at the valence edge: the band's two branches lie within 1 meV of each other. Near Γ they have no splitting that is linear in k, or one with a coefficient under 0.05 eV Å.", "Spins at the conduction edge: the band's two branches lie within 1 meV of each other. Near the zone-boundary point k = (0, 0.5, 1) they have no splitting that is linear in k, or one with a coefficient under 0.05 eV Å. The fit gives about 0.009, which is too small to be resolved here."]}, "run_times": {"this_property": ["r²SCAN+SOC single point with band energies (20 atoms, 32 k-points, with a search for the band edges over many further k-points): 52 s on 16 vCPUs (AMD EPYC)."]}}